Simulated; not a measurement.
{"formula": "KNa5P2", "space_group": "Immm", "property": "band gap", "method": {"name": "HSE06, without phonons or spin–orbit coupling, but for the values that name the coupling", "program": "dft", "known_error": "In our tests on 27 semiconductors to which it gave under 1 eV, HSE06 missed the measured gap by 0.2 eV on average."}, "values": {"band_gap_eV": 0.5, "gap_type": "direct", "valence_top_at": "Γ", "conduction_bottom_at": "Γ", "least_direct_gap_eV": 0.5, "band_gap_with_spin_orbit_eV": 0.5}, "structure": {"cell": {"a": 4.822, "b": 8.737, "c": 10.917}, "sites": [["K", "2a", 0, 0, 0], ["Na", "2d", 0.5, 0, 0.5], ["Na", "8l", 0, 0.1762, 0.3025], ["P", "4j", 0.5, 0, 0.2489]], "relaxed_in": "r²SCAN+rVV10", "starting_structure": "a calculated one from the Alexandria database"}, "ground_state": {"method": "r²SCAN+rVV10", "program": "dft", "energy_above_hull_meV_per_atom": 63, "band_gap_eV": 0.28, "magnetic_order": "none"}, "notes_on_the_results": {"notes": ["Spin–orbit coupling doesn't change the gap in r²SCAN on this structure, and so is taken not to change HSE06's."]}, "run_times": {"this_property": ["HSE06 single point with band energies, 2 runs (8 atoms, 81 k-points): 16 s (bands at 4 k-points) and 23 s (bands at 5 k-points) on 16 vCPUs (Intel Xeon).", "r²SCAN single point, 2 runs (8 atoms): 7 s (45 k-points) and 17 s (192 k-points) on 4 vCPUs (Intel Xeon).", "r²SCAN single point with band energies (8 atoms, 135 k-points, bands at 117 k-points): 11 s on 16 vCPUs (Intel Xeon).", "r²SCAN single point with band energies (8 atoms, 135 k-points, bands at 11 k-points): 6 s on 4 vCPUs (Intel Xeon).", "r²SCAN+SOC single point with band energies (8 atoms, 72 k-points, with a search for the band edges over many further k-points): 7 s on 16 vCPUs (Intel Xeon).", "Together these used 17 vCPU-minutes.", "Of these, the runs added for a study of the band edges with spin–orbit coupling (methods run: r²SCAN, r²SCAN+SOC) used 6.8 vCPU-minutes.", "A calculation may also rest on runs that weren't added for it."]}}